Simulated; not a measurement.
{"material": "amorphous SiO₂/largely crystalline HfO₂ with an oxide layer of 75% P and 25% Y", "family": "dipole layers between amorphous silica and largely crystalline hafnia", "design": {"dopant": "P", "codopant": "Y", "share": 25}, "added_cations_1e14_per_cm2": {"P": 5.44, "Y": 1.81}, "method": "Learned potentials made this structure. NEP89 quenched the two films, and PET-MAD relaxed them, and then, with every mass set to 25 u, melted the middle of the stack at 5000 K, held it at 3200 K for 4.5 ps, cooled it to 1400 K in 9 ps and then to 100 K, and relaxed it. r²SCAN at 500 eV (PAW, Γ point, dipole correction) then relaxed it for up to 12 steps, towards 0.12 eV/Å. Atoms tagged 0 stayed where the potentials put them, and those tagged 2 moved as one body. The undoped stacks' and crystalline oxides' values were calculated beforehand in the DFT code, with the same PAW files. A threshold shift is the vacuum step of a blank, which is the same stack with a layer of HfO₂, less this stack's. Each film's order is measured by the strongest Bragg peak of its outermost 12 cations, which is 1 in a perfect crystal. With only that many atoms, even a glass has a sizeable peak by chance. They are mostly atoms that are held during the melt, so either film can be less ordered nearer the layer. A cell counts only if a chain of bonds to oxygen joins the silica to the hafnia. By our own rule, a bond is within 1.25 times the sum of two covalent radii, or 3.1 Å for Ag, Cd, Hg, Tl, Pb, Bi and Po. This test wasn't applied to the blank's cells, or to those of the check against measurements. In trials with P alone, no chain of bonds joined the silica to the hafnia in 3 of 16 cells. The shift of such a cell is that of two separate faces with the oxide between them, and not of a bonded gate stack.", "check_against_measurements": "This method missed its check: for six elements, differences between mean shifts were 0.32 V off, where 0.25 was allowed and predicting no change gives 0.44. That supports a large change's direction, and not its size. The other quantities are unchecked. No measured shift was compared for P. Measured with Y alone, in other stacks: −0.14 V for 0.1 nm of its oxide, and −0.22 V for 0.7 nm (Zheng et al., IEEE Transactions on Electron Devices, 2022).", "limits": "There is no silicon channel, gate metal or fixed charge, and the layer was put at the interface by hand. The potentials have no explicit long-range electrostatics. PET-MAD's energies favour large dipoles more than r²SCAN's do, so it probably exaggerates differences between layers. The slab's free faces can set its gap. The melt's height is fixed by an assumed volume for each oxide, which the added thickness mostly repeats.", "zero_of_the_shifts": "The blank only adds HfO₂ to HfO₂, which should shift nothing, yet its vacuum step lies 0.26 ± 0.05 V from that of the stack with no layer, for an unknown cause. So the zero of these shifts is unsure by about that much, and those from the blank were mostly more negative than the measured ones.", "threshold_shift_of_all_cells_V": {"mean": -0.42, "standard_error": 0.111, "cells": 114, "mean_from_the_stack_with_no_layer": -0.139}, "r2SCAN": {"vacuum_step_hafnia_less_silica_eV": -2.223, "slab_gap_eV": 3.668, "highest_filled_state_shares": {"Si": 0.0, "O": 0.95, "Hf": 0.03, "P": 0.01, "Y": 0.02}, "lowest_empty_state_shares": {"Si": 0.0, "O": 0.39, "Hf": 0.61, "P": 0.0, "Y": 0.0}, "threshold_shift_V": 0.75, "largest_force_left_eV_per_angstrom": 0.041, "dopants": {"P": {"effective_coordination_number": 3.7, "oxygen_bond_angstrom": 1.528, "share_of_its_oxygens_on_Si": 0.05, "share_of_its_oxygens_on_Hf": 0.57}, "Y": {"effective_coordination_number": 5.16, "oxygen_bond_angstrom": 2.281, "share_of_its_oxygens_on_Si": 0.09, "share_of_its_oxygens_on_Hf": 0.45}}, "strongest_Bragg_peak_of_the_outermost": {"Hf": 1.0, "Si": 0.69}, "fewest_bonds_to_cut_to_part_the_films": 2, "Si_O_Si_bridges": 47, "oxygens_on_one_Si": 2, "O_O_bonds": 0}, "structure_from_the_learned_potentials": {"cell_angstrom": [10.5, 10.5, 30.0], "elements": "Si Si O O O O O Si O O Si O O O Si O O O Si O O Si Si O O O O Si O O O O Si O Si O Si O Si O O O O O Si O Si Si Si O O Si Si O O O O O O Si O O O O O Si O Si Si O Si O O O O Hf O Hf Hf Hf O O O O O O Hf Hf Hf O O O Hf Hf Hf O O O O O Hf O O O O Hf Hf O O Hf O Hf O O O Hf Hf O O O Hf Hf O O Hf O Hf Hf O Hf O Hf O O O O O O O O O O O O P O O P O O O O O O O P Y P O P O Y O O O O O O P O", "tags": "00011101010000001100100100011011000111101101111110000000010110110001011022212212211211211212211211212222111122221212121212111122212211111111222211111111111111111111111111", "positions_angstrom": [[7.484, 8.54, 6.167], [7.099, 0.85, 6.155], [1.597, 6.34, 5.824], [5.482, 0.434, 11.79], [5.396, 4.646, 12.146], [9.395, 10.099, 9.237], [4.735, 9.194, 8.833], [2.978, 8.791, 11.801], [6.748, 2.186, 5.289], [9.637, 9.227, 12.103], [2.865, 2.581, 6.292], [6.34, 3.605, 7.399], [8.898, 7.745, 6.213], [1.711, 3.65, 5.855], [1.023, 4.974, 6.466], [5.766, 0.5, 7.055], [2.786, 5.053, 12.306], [8.053, 4.853, 11.9], [5.43, 6.338, 5.93], [4.28, 2.982, 5.652], [6.638, 2.676, 11.033], [6.027, 9.98, 8.305], [9.657, 0.68, 7.985], [9.882, 3.103, 11.391], [5.428, 6.012, 7.545], [2.886, 7.628, 7.781], [1.308, 4.886, 8.068], [3.932, 4.045, 11.784], [1.606, 6.299, 10.269], [9.919, 5.189, 6.274], [6.574, 0.526, 9.411], [0.182, 5.555, 12.349], [6.574, 5.019, 8.182], [10.076, 2.051, 8.78], [5.82, 3.424, 5.858], [1.609, 2.926, 10.111], [6.787, 1.096, 10.873], [3.774, 2.51, 12.412], [1.642, 6.14, 11.889], [6.456, 7.503, 5.501], [3.642, 1.276, 10.122], [9.81, 5.147, 9.914], [7.07, 8.876, 7.715], [6.694, 8.696, 10.906], [6.691, 4.288, 11.229], [6.521, 4.922, 9.765], [9.605, 4.695, 11.458], [3.888, 1.051, 11.708], [9.521, 10.252, 10.907], [3.097, 2.569, 7.891], [2.08, 8.963, 5.695], [1.762, 10.338, 6.526], [2.645, 7.499, 6.177], [8.332, 1.097, 7.175], [2.472, 10.2, 7.969], [7.482, 9.965, 5.355], [10.321, 6.966, 8.225], [2.651, 8.787, 10.226], [4.007, 6.961, 5.487], [0.552, 5.843, 9.143], [2.965, 10.358, 12.304], [2.395, 1.121, 5.771], [0.319, 0.768, 10.976], [3.914, 3.874, 10.153], [0.201, 0.15, 6.855], [9.241, 6.435, 7.104], [7.943, 5.784, 7.795], [0.185, 2.216, 10.297], [3.154, 8.936, 8.703], [2.078, 7.617, 12.467], [3.062, 2.668, 9.474], [5.884, 4.93, 5.203], [5.597, 4.188, 22.781], [5.599, 7.689, 22.774], [8.124, 0.695, 22.975], [0.264, 7.573, 20.705], [8.122, 7.693, 22.972], [4.34, 0.689, 24.358], [5.256, 0.614, 20.703], [9.59, 4.191, 24.37], [2.87, 7.686, 22.965], [6.772, 9.419, 21.111], [6.547, 7.631, 19.168], [0.35, 0.702, 22.777], [1.594, 5.401, 17.203], [1.56, 5.931, 20.981], [4.342, 4.187, 24.364], [7.832, 2.211, 19.148], [0.892, 1.005, 16.794], [5.63, 2.441, 24.738], [8.82, 1.48, 17.406], [0.346, 4.189, 22.787], [9.59, 7.692, 24.359], [7.982, 6.086, 19.378], [0.136, 4.234, 20.696], [3.191, 2.435, 24.793], [6.938, 0.229, 16.028], [9.47, 2.691, 20.33], [0.382, 9.444, 24.721], [6.652, 2.425, 17.082], [1.759, 9.44, 23.254], [0.348, 7.688, 22.776], [2.874, 0.692, 22.968], [3.192, 9.437, 24.779], [9.081, 7.953, 19.769], [0.207, 0.811, 20.592], [5.514, 4.168, 20.625], [0.718, 9.652, 17.879], [8.441, 5.947, 24.792], [9.594, 0.693, 24.362], [5.601, 0.699, 22.779], [1.755, 2.439, 23.267], [8.515, 9.043, 17.384], [5.63, 9.44, 24.726], [4.011, 0.875, 19.043], [7.006, 5.941, 23.263], [2.883, 2.385, 19.573], [8.122, 4.192, 22.984], [7.094, 4.206, 19.231], [3.192, 5.942, 24.79], [5.219, 7.791, 20.716], [7.009, 9.444, 23.262], [1.49, 2.485, 21.187], [8.578, 8.004, 15.123], [7.734, 9.38, 19.226], [6.75, 2.349, 21.002], [4.339, 7.686, 24.353], [1.754, 5.936, 23.266], [8.443, 9.442, 24.79], [2.995, 5.74, 19.034], [0.381, 5.944, 24.738], [7.006, 2.443, 23.269], [0.997, 9.447, 21.04], [4.23, 2.454, 21.067], [6.508, 0.549, 18.988], [1.2, 1.321, 18.965], [6.744, 5.929, 21.123], [4.233, 9.463, 21.064], [8.939, 0.332, 19.892], [0.023, 0.165, 15.281], [8.443, 2.442, 24.797], [5.63, 5.94, 24.73], [0.382, 2.439, 24.741], [2.871, 4.188, 22.981], [1.037, 8.236, 17.563], [0.534, 3.11, 16.891], [2.43, 8.166, 16.837], [0.666, 4.343, 17.735], [4.804, 8.92, 16.982], [4.268, 5.929, 20.608], [10.484, 7.595, 16.631], [6.596, 9.258, 13.448], [3.667, 7.918, 19.062], [8.28, 6.567, 17.294], [8.208, 0.667, 11.454], [3.894, 7.877, 17.524], [4.896, 0.677, 17.038], [7.697, 1.562, 16.27], [1.18, 7.37, 18.835], [8.83, 7.788, 16.577], [9.886, 4.762, 18.493], [8.827, 10.045, 14.114], [4.544, 8.397, 12.198], [9.435, 5.801, 20.848], [8.274, 1.957, 14.94], [2.81, 1.1, 16.516], [4.116, 6.382, 17.328], [1.542, 4.024, 19.11], [5.972, 9.014, 12.135], [4.073, 4.006, 19.018]]}, "structure_after_r2SCAN": {"cell_angstrom": [10.5, 10.5, 30.0], "elements": "Si Si O O O O O Si O O Si O O O Si O O O Si O O Si Si O O O O Si O O O O Si O Si O Si O Si O O O O O Si O Si Si Si O O Si Si O O O O O O Si O O O O O Si O Si Si O Si O O O O Hf O Hf Hf Hf O O O O O O Hf Hf Hf O O O Hf Hf Hf O O O O O Hf O O O O Hf Hf O O Hf O Hf O O O Hf Hf O O O Hf Hf O O Hf O Hf Hf O Hf O Hf O O O O O O O O O O O O P O O P O O O O O O O P Y P O P O Y O O O O O O P O", "tags": "00011101010000001100100100011011000111101101111110000000010110110001011022212212211211211212211211212222111122221212121212111122212211111111222211111111111111111111111111", "positions_angstrom": [[7.484, 8.54, 6.167], [7.099, 0.85, 6.155], [1.597, 6.34, 5.824], [5.571, 0.328, 11.805], [5.472, 4.512, 12.142], [9.403, 10.023, 9.114], [4.735, 9.194, 8.833], [2.989, 8.69, 11.758], [6.748, 2.186, 5.289], [9.778, 8.778, 11.633], [2.865, 2.581, 6.292], [6.34, 3.605, 7.399], [8.898, 7.745, 6.213], [1.711, 3.65, 5.855], [1.023, 4.974, 6.466], [5.766, 0.5, 7.055], [2.855, 4.944, 12.281], [8.111, 4.782, 11.893], [5.43, 6.338, 5.93], [4.28, 2.982, 5.652], [6.82, 2.556, 11.072], [6.027, 9.98, 8.305], [9.657, 0.68, 7.985], [9.929, 3.022, 11.385], [5.428, 6.012, 7.545], [2.886, 7.628, 7.781], [1.308, 4.886, 8.068], [4.003, 3.92, 11.785], [1.648, 6.23, 10.257], [9.919, 5.189, 6.274], [6.593, 0.494, 9.418], [0.256, 5.45, 12.334], [6.574, 5.019, 8.182], [10.076, 2.051, 8.78], [5.82, 3.424, 5.858], [1.66, 2.786, 10.138], [6.865, 0.964, 10.911], [3.856, 2.387, 12.412], [1.711, 6.029, 11.865], [6.456, 7.503, 5.501], [3.706, 1.168, 10.117], [9.841, 5.1, 9.911], [7.07, 8.876, 7.715], [6.71, 8.428, 10.629], [6.767, 4.172, 11.218], [6.555, 4.828, 9.764], [9.659, 4.615, 11.442], [3.998, 0.928, 11.699], [9.563, 10.072, 10.753], [3.097, 2.569, 7.891], [2.08, 8.963, 5.695], [1.762, 10.338, 6.526], [2.645, 7.499, 6.177], [8.332, 1.097, 7.175], [2.472, 10.2, 7.969], [7.482, 9.965, 5.355], [10.321, 6.966, 8.225], [2.605, 8.757, 10.204], [4.007, 6.961, 5.487], [0.556, 5.836, 9.14], [3.078, 10.227, 12.314], [2.395, 1.121, 5.771], [0.31, 0.634, 10.921], [3.972, 3.757, 10.157], [0.201, 0.15, 6.855], [9.241, 6.435, 7.104], [7.943, 5.784, 7.795], [0.213, 2.118, 10.298], [3.154, 8.936, 8.703], [2.13, 7.508, 12.46], [3.107, 2.561, 9.48], [5.884, 4.93, 5.203], [6.209, 2.584, 22.141], [6.211, 6.085, 22.134], [8.736, -0.909, 22.335], [0.905, 5.98, 20.056], [8.733, 6.089, 22.332], [4.952, -0.915, 23.718], [5.871, -1.002, 20.068], [10.202, 2.587, 23.73], [3.482, 6.082, 22.325], [7.379, 7.811, 20.48], [7.176, 6.049, 18.516], [0.962, -0.902, 22.137], [2.24, 3.818, 16.56], [2.194, 4.329, 20.332], [4.954, 2.583, 23.724], [8.469, 0.641, 18.623], [1.566, -0.558, 16.16], [6.242, 0.837, 24.098], [9.474, 0.058, 16.884], [0.958, 2.585, 22.147], [10.202, 6.088, 23.719], [8.621, 4.513, 18.75], [0.796, 2.638, 20.05], [3.803, 0.831, 24.153], [7.692, -1.311, 15.615], [10.121, 1.088, 19.763], [0.994, 7.84, 24.081], [7.218, 0.89, 16.566], [2.37, 7.836, 22.614], [0.96, 6.084, 22.136], [3.486, -0.912, 22.328], [3.803, 7.833, 24.139], [9.675, 6.373, 19.234], [0.857, -0.79, 19.955], [6.137, 2.584, 19.996], [1.442, 8.066, 17.192], [9.052, 4.343, 24.152], [10.206, -0.911, 23.722], [6.213, -0.905, 22.139], [2.366, 0.835, 22.627], [9.267, 7.476, 16.83], [6.242, 7.836, 24.086], [4.654, -0.719, 18.382], [7.618, 4.337, 22.624], [3.536, 0.786, 18.928], [8.734, 2.588, 22.344], [7.737, 2.627, 18.651], [3.804, 4.338, 24.15], [5.848, 6.184, 20.07], [7.621, 7.84, 22.622], [2.143, 0.882, 20.544], [9.091, 6.527, 14.54], [8.365, 7.801, 18.609], [7.372, 0.764, 20.417], [4.951, 6.082, 23.714], [2.366, 4.332, 22.626], [9.055, 7.838, 24.15], [3.652, 4.122, 18.352], [0.992, 4.34, 24.098], [7.618, 0.839, 22.629], [1.638, 7.844, 20.403], [4.861, 0.852, 20.425], [7.152, -1.032, 18.404], [1.841, -0.265, 18.324], [7.361, 4.359, 20.488], [4.841, 7.85, 20.387], [9.584, -1.267, 19.29], [0.586, -1.336, 14.717], [9.054, 0.838, 24.158], [6.242, 4.336, 24.09], [0.994, 0.835, 24.101], [3.482, 2.584, 22.341], [1.693, 6.639, 16.871], [1.229, 1.533, 16.22], [3.082, 6.503, 16.15], [1.319, 2.751, 17.083], [5.442, 7.309, 16.314], [4.894, 4.324, 19.955], [11.135, 6.049, 15.899], [6.714, 8.651, 13.219], [4.298, 6.286, 18.376], [8.972, 5.016, 16.679], [8.25, 0.356, 11.405], [4.545, 6.248, 16.841], [5.532, -0.925, 16.378], [8.319, 0.099, 15.799], [1.762, 5.784, 18.156], [9.483, 6.249, 15.95], [10.534, 3.133, 17.84], [9.231, 8.737, 13.746], [4.565, 8.172, 11.981], [10.076, 4.186, 20.188], [8.821, 0.506, 14.45], [3.478, -0.503, 15.828], [4.794, 4.758, 16.647], [2.2, 2.422, 18.451], [6.042, 8.6, 11.909], [4.73, 2.403, 18.365]]}, "notes_on_the_results": {"note": "This is one small cell. Its step scatters from cell to cell by 0.6 to 1.2 V, depending on the layer, so only the mean of many is a prediction. A state's shares are as the DFT code divides it among the atoms, and another division would give other shares. In 26 of the 114 cells in the mean, cutting 3 bonds or fewer would part the two films. The other 88 have a mean shift of −0.44 ± 0.13 V."}, "run_times": ["melt and quench of 2 cells with the learned potential PET-MAD, 64 runs (170 atoms): 2,610 to 5,539 s each on 4 vCPUs (AMD EPYC, Intel Xeon).", "r²SCAN relaxation, 128 runs (170 atoms): 126 to 662 s each on 16 vCPUs (AMD EPYC, Intel Xeon).", "HSE06 single point, 3 runs (170 atoms): 481 to 887 s each on 16 vCPUs (AMD EPYC, Intel Xeon)."]}